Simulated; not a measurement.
{"formula": "CuAuZn6", "space_group": "P-1", "property": "Mössbauer parameters", "of": {"nucleus": "197Au"}, "method": {"name": "r²SCAN", "program": "dft", "known_error": "Those of linear gold(I) were 11 to 38% too small, and those of square-planar gold(III) up to 1.9 mm/s off, most of all where the measured one is near zero."}, "notes": ["Spin–orbit coupling is left out, which can move the gradients at and beside Au. In our tests it moved some heavy elements' by next to nothing, and Bi's in Bi₂Se₃ by over half.", "The line was fitted to shifts from −1.47 to +2.45 mm/s, so one outside that range may be further off.", "The remaining notes are on the crystal's structure and ground state.", "The crystal's structure is within 0.1 Å of space group R-3."], "values": {"sites": {"Au": {"isomer_shift_mm_per_s": null, "quadrupole_splitting_mm_per_s": 1.66, "Vzz_1e21_V_per_m2": 15.7, "asymmetry": 0.01, "Vzz_axis": "at 75° to its shortest bond (to Zn)"}}}, "structure": {"cell": {"a": 4.887, "b": 4.887, "c": 4.886, "alpha": 94.77, "beta": 94.72, "gamma": 95.08}, "sites": [["Cu", "1a", 0, 0, 0], ["Au", "1h", 0.5, 0.5, 0.5], ["Zn", "2i", 0.0301, 0.4447, 0.7529], ["Zn", "2i", 0.2466, 0.9689, 0.5559], ["Zn", "2i", 0.4445, 0.7527, 0.0303]], "relaxed_in": "r²SCAN", "starting_structure": "a calculated one from the Alexandria database"}, "ground_state": {"method": "r²SCAN", "program": "dft", "energy_above_hull_meV_per_atom": 56, "magnetic_order": "none"}, "notes_on_the_results": {"notes": ["The parameters are for atoms at rest. Velocities are for the γ ray of 77.3 keV. The splitting has the sign of eQVzz, for the ground level's tabulated quadrupole moment Q of +547 mb (Stone, IAEA, INDC(NDS)-0833, 2021).", "At Au the isomer shift comes out as +2.61 mm/s.", "By Löwdin's projections in the DFT code, Au's d orbitals hold 9.77 electrons, and dxy + dx²−y² − (dxz + dyz)/2 − dz² is −0.04, with z along the axis of Vzz. These counts move charge from anions to cations, so they compare only between sites with like neighbours, and to about 0.03 electron. A positive imbalance makes Vzz more positive, but uneven p orbitals, which aren't counted, often outweigh it.", "The isomer shift is against a source in Pt, from the density at the nucleus by a straight line that is fitted to the measured shifts of 12 sites. It misses those by nearly a fifth of their range, so the shift isn't given as a value."]}, "run_times": {"this_property": ["r²SCAN single point with electric field gradients (8 atoms, 3,762 k-points): 47 s on 16 vCPUs (Intel Xeon).", "r²SCAN single point with electric field gradients on a coarser k-mesh as a check (8 atoms, 1,800 k-points): 41 s on 16 vCPUs (Intel Xeon).", "r²SCAN single point (8 atoms, 810 k-points): 28 s on 16 vCPUs (AMD EPYC).", "Together these used 31 vCPU-minutes."]}}